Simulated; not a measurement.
{"formula": "MgWO4", "space_group": "P2/c", "property": "a first look at the mean thermal expansion and, from orthorhombic up, each axis's", "method": {"name": "quasi-harmonic phonons in a learned potential, starting from the crystal as relaxed in r²SCAN", "program": "the learned potential PET-OMat", "settings": {"potential": "PET-OMat"}, "run_in": "PET-OMat", "by_quantity": ["bulk modulus: PET-OMat, Reuss's bound at 300 K, on a structure that the potential relaxed and DFT didn't", "Grüneisen parameter: PET-OMat, quasi-harmonic to first order, on a structure that the potential relaxed and DFT didn't, at 300 K", "heat capacity: PET-OMat, quasi-harmonic to first order, at constant pressure, on a structure that the potential relaxed and DFT didn't, at 300 K", "linear thermal expansion: PET-OMat, quasi-harmonic to first order, on a structure that the potential relaxed and DFT didn't, at 300 K; a mean over directions", "mean linear thermal expansion: PET-OMat, quasi-harmonic to first order, on a structure that the potential relaxed and DFT didn't; a mean over directions"], "in_general": "The potential, not DFT, relaxes the crystal, whose phonons are calculated with it pulled and pushed. Grüneisen's relation gives the expansion, at the volume of 0 K. A potential's phonons can change erratically with strain. Which axis expands most is often wrong. The potential gives the forces and stresses. Our own scripts relax the crystal and take its compliance and force constants by finite differences, phonopy interpolates those, and the scripts sum over the modes.", "caveats": ["This first-order formula was chosen here over the full quasi-harmonic one because it matched measured expansions better, and this crystal may have been among those compared."]}, "structure": {"cell": {"a": 4.685, "b": 5.687, "c": 4.923, "beta": 90.5}, "sites": [["Mg", "2e", 0, 0.1712, 0.25], ["W", "2f", 0.5, 0.6827, 0.25], ["O", "4g", 0.243, 0.1229, 0.5995], ["O", "4g", 0.284, 0.3925, 0.0634]], "relaxed_in": "r²SCAN", "starting_structure": "a measured one from the Crystallography Open Database"}, "values": {"mean_linear_thermal_expansion_at_300_K_by_a_learned_potential_in_10⁻⁶/K": 7.3, "mean_linear_thermal_expansion_from_300_to_1000_K_by_a_learned_potential_in_10⁻⁶/K": 8.8, "mean_Grüneisen_parameter_at_300_K_by_a_learned_potential": 1.05, "thermal_pressure_coefficient_at_300_K_by_a_learned_potential_in_MPa/K": 2.79, "Reuss_bulk_modulus_at_300_K_by_a_learned_potential_in_GPa": "125.7 (and 132.3 at 0 K without vibrations)", "heat_capacity_at_constant_pressure_at_300_K_by_a_learned_potential_in_J/(K·mol_of_atoms)": 18.5, "thermal_expansion_along_a_at_300_K_by_a_learned_potential_in_10⁻⁶/K": null, "thermal_expansion_along_b_at_300_K_by_a_learned_potential_in_10⁻⁶/K": null, "thermal_expansion_along_c_at_300_K_by_a_learned_potential_in_10⁻⁶/K": null}, "notes_on_the_results": {"notes": ["Thermal expansion, quasi-harmonic to first order, in the learned potential PET-OMat, which learned PBE. The potential itself relaxed the crystal, to 11.45 Å³ per atom, and every value here is for that structure, which DFT didn't relax. The phonons are on a dense mesh, with the crystal pulled and pushed a little. This tool gives the axes only where the symmetry is clearly orthorhombic or higher. It leaves out electrons, spins, defects, melting and other changes of phase, and any anharmonicity beyond the modes' shift with strain. PET-OMat learned the oxides and fluorides of W with a Hubbard U.", "At 300 K the mean linear coefficient is 7.3 × 10⁻⁶/K. The mean coefficient is 2.5 at 100 K, 5.6 at 200 K, 8.1 at 400 K, 8.6 at 500 K, 9.1 at 700 K, 9.4 at 1000 K and 9.5 at 1300 K, and averages 8.8 from 300 to 1000 K. The modes and the stiffness are kept as at 0 K, so a real crystal's coefficient usually rises further when hot.", "At 300 K the coefficient is the mean Grüneisen parameter, 1.05, times the heat capacity, 2.65 J/(K cm³), over three times the bulk modulus, 127.8 GPa by Reuss's bound, all at the volume that zero-point motion gives at 0 K. The first two multiply to the thermal pressure coefficient, by which the pressure rises at fixed volume: 2.79 MPa/K.", "The lowest third of the modes, at 178 cm⁻¹ on average and with 42% of their kinetic energy on W, have a Grüneisen parameter of 0.89, and add 2.6 × 10⁻⁶/K to the mean coefficient. For the middle third (343 cm⁻¹, 69% on O) those are 1.30 and 3.3, and for the highest (651 cm⁻¹, 94% on O) 0.96 and 1.4.", "Zero-point motion changes the static crystal's volume by +0.78%, and warming to 300 K by a further +0.35%. That takes the bulk modulus from the static crystal's 132.3 GPa to 125.7. The heat capacity at 300 K is 18.4 J/(K·mol of atoms) at constant volume, and 18.5 at constant pressure."]}, "run_times": {"this_calculation": ["The learned potential PET-OMat, relaxation (12 atoms): 9 s on 4 vCPUs (AMD EPYC).", "The learned potential PET-OMat, relaxation, and quasi-harmonic phonons in supercells (12-atom unit cell): 1.7 min on 4 vCPUs (AMD EPYC).", "Together these used 7.4 vCPU-minutes."]}}